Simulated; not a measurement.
{"material": "amorphous Hf₀.₈Sm₀.₂O₁.₉ on GaN", "family": "amorphous insulators on GaN and silicon carbide", "design": {"channel": "GaN", "host": "Hf", "guest": "Sm", "share": 0.2, "nitrogen": 0}, "what": "one periodic stack of amorphous Hf₀.₈Sm₀.₂O₁.₉ and GaN(0001), with two interfaces", "formula": "Ga120Hf32Sm8H18N120O85", "method": "Quenched from the melt with the learned potential PET-MAD, and partly relaxed in r²SCAN (our DFT code) with the channel's inner planes held. The barriers use this stack's line-up, HSE06 edges for the channel, and dielectric-dependent PBE0 edges for the vibrating glass. The channel is two mirrored halves, whose backs are capped with hydrogen and face each other across a gap.", "check_against_measurements": {"summary": "Barriers for holes were compared with 18 photoemission values from three groups, mostly of simple oxides on GaN. A change of insulator within one group's values was 0.63 eV off, against 1.03 eV for predicting no change, but among the metal oxides alone it was hardly better than predicting no change. Barriers for electrons failed the same check (1.6 eV off, no better than no change), and oxynitrides, the interface's own dipole and the other properties are unchecked.", "properties": {"barrier for holes": {"bar": "missed, with an error in a change of 0.63 eV, where 0.5 was allowed and predicting no change gives 1.03", "least_change_taken_as_resolved": "0.65 eV"}}, "failed": {"barrier for electrons": "an error in a change of 1.63 eV, against a bar of 0.50 and 1.60 for predicting no change"}}, "known_limit": "Against 12 measured cases on GaN and SiC, ten of this method's conduction edges were within about 0.8 eV, as often high as low. MgO's was about 3 eV too low, and that of an oxide of Al and Ti 1.5 eV too high. So a change in the barrier for electrons between insulators was no better than predicting none. Where our DFT code holds a lanthanide's 4f shell in the core, it uses pslibrary's PAW files with an added f projector. That projector was set by agreement with VASP, so a repeat in VASP isn't wholly independent.", "caveats": ["The learned potential treated Sm as Y. DFT has Sm with its 4f shell in the core, so the edges leave out any 4f levels.", "By our own rule, a cell is partly crystallised if its cations' strongest Bragg peak is over half a perfect crystal's. Glassy ones have 0.15 to 0.4 of it, and some lie between.", "The hybrid's gaps of these glasses can miss those of real films by about 2 eV either way. Silica's is 9.9 eV against a measured 8.9 (Afanas'ev and Stesmans, 2000), and MgO's barriers on GaN are 2.3 eV for holes and 0.1 for electrons, against a measured 1.2 and 2.8 (Supardan and colleagues, 2019)."], "against_photoemission": "This very pair wasn't compared. In the check's HfO₂ on GaN, the barrier for holes is 0.31 eV above the median of 2 series of measurements (whose values span 1.3 eV). This design may miss by another amount.", "quench_ps": 13.8, "partly_crystallised": false, "strongest_bragg_peak_of_the_cations": 0.302, "barriers_ev": {"electrons": 1.728, "holes": 1.31}, "r2scan_gap_at_one_k_point_ev": 2.351, "largest_force_left_ev_angstrom": 0.368, "structure_from_learned_potential": {"lattice_angstrom": [[9.567, 5.524, 0.0], [-9.567, 5.524, 0.0], [0.0, 0.0, 45.961]], "sites_fractional": [["Ga", 0.9934, 0.4941, 0.6135], ["Ga", 0.1633, 0.8275, 0.6104], ["Ga", 0.9978, 0.9978, 0.6091], ["Ga", 0.1609, 0.3274, 0.6104], ["Ga", 0.3271, 0.6648, 0.6104], ["Ga", 0.3279, 0.1647, 0.61], ["Ga", 0.4967, 0.4962, 0.6083], ["Ga", 0.6585, 0.827, 0.6085], ["Ga", 0.4952, 0.996, 0.6097], ["Ga", 0.6638, 0.3307, 0.6115], ["Ga", 0.8309, 0.6641, 0.6081], ["Ga", 0.8295, 0.1617, 0.6134], ["N", 0.158, 0.6583, 0.5968], ["N", 0.3286, 0.9963, 0.5965], ["N", 0.1639, 0.165, 0.5955], ["N", 0.3279, 0.4972, 0.5968], ["N", 0.4929, 0.83, 0.5958], ["N", 0.4988, 0.3298, 0.5962], ["N", 0.6637, 0.6638, 0.5949], ["N", 0.8277, 0.9972, 0.5973], ["N", 0.6655, 0.1639, 0.5977], ["N", 0.8294, 0.4951, 0.5971], ["N", 0.9989, 0.8311, 0.5959], ["N", 0.9934, 0.3278, 0.5979], ["Ga", 0.1649, 0.665, 0.5543], ["Ga", 0.3325, 0.9994, 0.5541], ["Ga", 0.1668, 0.1669, 0.5536], ["Ga", 0.3323, 0.4998, 0.5541], ["Ga", 0.4987, 0.8328, 0.5536], ["Ga", 0.5004, 0.3326, 0.5539], ["Ga", 0.6665, 0.6664, 0.5531], ["Ga", 0.8328, 0.0006, 0.5543], ["Ga", 0.6673, 0.1666, 0.5546], ["Ga", 0.8332, 0.4987, 0.5544], ["Ga", 0.0005, 0.8333, 0.5537], ["Ga", 0.9987, 0.3327, 0.5549], ["N", 0.0, 0.5, 0.54], ["N", 0.1667, 0.8333, 0.54], ["N", 0.0, 0.0, 0.54], ["N", 0.1667, 0.3333, 0.54], ["N", 0.3333, 0.6667, 0.54], ["N", 0.3333, 0.1667, 0.54], ["N", 0.5, 0.5, 0.54], ["N", 0.6667, 0.8333, 0.54], ["N", 0.5, 0.0, 0.54], ["N", 0.6667, 0.3333, 0.54], ["N", 0.8333, 0.6667, 0.54], ["N", 0.8333, 0.1667, 0.54], ["Ga", 0.0, 0.5, 0.4974], ["Ga", 0.1667, 0.8333, 0.4974], ["Ga", 0.0, 0.0, 0.4974], ["Ga", 0.1667, 0.3333, 0.4974], ["Ga", 0.3333, 0.6667, 0.4974], ["Ga", 0.3333, 0.1667, 0.4974], ["Ga", 0.5, 0.5, 0.4974], ["Ga", 0.6667, 0.8333, 0.4974], ["Ga", 0.5, 0.0, 0.4974], ["Ga", 0.6667, 0.3333, 0.4974], ["Ga", 0.8333, 0.6667, 0.4974], ["Ga", 0.8333, 0.1667, 0.4974], ["N", 0.1667, 0.6667, 0.4835], ["N", 0.3333, 1.0, 0.4835], ["N", 0.1667, 0.1667, 0.4835], ["N", 0.3333, 0.5, 0.4835], ["N", 0.5, 0.8333, 0.4835], ["N", 0.5, 0.3333, 0.4835], ["N", 0.6667, 0.6667, 0.4835], ["N", 0.8333, 1.0, 0.4835], ["N", 0.6667, 0.1667, 0.4835], ["N", 0.8333, 0.5, 0.4835], ["N", 0.0, 0.8333, 0.4835], ["N", 1.0, 0.3333, 0.4835], ["Ga", 0.1667, 0.6667, 0.4409], ["Ga", 0.3333, 1.0, 0.4409], ["Ga", 0.1667, 0.1667, 0.4409], ["Ga", 0.3333, 0.5, 0.4409], ["Ga", 0.5, 0.8333, 0.4409], ["Ga", 0.5, 0.3333, 0.4409], ["Ga", 0.6667, 0.6667, 0.4409], ["Ga", 0.8333, 1.0, 0.4409], ["Ga", 0.6667, 0.1667, 0.4409], ["Ga", 0.8333, 0.5, 0.4409], ["Ga", 0.0, 0.8333, 0.4409], ["Ga", 1.0, 0.3333, 0.4409], ["N", 0.0, 0.5, 0.427], ["N", 0.1667, 0.8333, 0.427], ["N", 0.0, 0.0, 0.427], ["N", 0.1667, 0.3333, 0.427], ["N", 0.3333, 0.6667, 0.427], ["N", 0.3333, 0.1667, 0.427], ["N", 0.5, 0.5, 0.427], ["N", 0.6667, 0.8333, 0.427], ["N", 0.5, 0.0, 0.427], ["N", 0.6667, 0.3333, 0.427], ["N", 0.8333, 0.6667, 0.427], ["N", 0.8333, 0.1667, 0.427], ["Ga", 0.0, 0.5, 0.3844], ["Ga", 0.1667, 0.8333, 0.3844], ["Ga", 0.0, 0.0, 0.3844], ["Ga", 0.1667, 0.3333, 0.3844], ["Ga", 0.3333, 0.6667, 0.3844], ["Ga", 0.3333, 0.1667, 0.3844], ["Ga", 0.5, 0.5, 0.3844], ["Ga", 0.6667, 0.8333, 0.3844], ["Ga", 0.5, 0.0, 0.3844], ["Ga", 0.6667, 0.3333, 0.3844], ["Ga", 0.8333, 0.6667, 0.3844], ["Ga", 0.8333, 0.1667, 0.3844], ["N", 0.1667, 0.6667, 0.3705], ["N", 0.3333, 1.0, 0.3705], ["N", 0.1667, 0.1667, 0.3705], ["N", 0.3333, 0.5, 0.3705], ["N", 0.5, 0.8333, 0.3705], ["N", 0.5, 0.3333, 0.3705], ["N", 0.6667, 0.6667, 0.3705], ["N", 0.8333, 1.0, 0.3705], ["N", 0.6667, 0.1667, 0.3705], ["N", 0.8333, 0.5, 0.3705], ["N", 0.0, 0.8333, 0.3705], ["N", 1.0, 0.3333, 0.3705], ["H", 0.3333, 1.0, 0.3483], ["H", 0.1667, 0.1667, 0.3483], ["H", 0.3333, 0.5, 0.3483], ["H", 0.5, 0.8333, 0.3483], ["H", 0.6667, 0.6667, 0.3483], ["H", 0.6667, 0.1667, 0.3483], ["H", 0.8333, 0.5, 0.3483], ["H", 0.0, 0.8333, 0.3483], ["H", 1.0, 0.3333, 0.3483], ["Ga", 0.0016, 0.5037, 0.0002], ["Ga", 0.1653, 0.837, 0.0006], ["Ga", 0.0021, 0.0055, 0.0007], ["Ga", 0.1731, 0.3365, 0.9988], ["Ga", 0.3324, 0.6696, 0.003], ["Ga", 0.3415, 0.1691, 0.9993], ["Ga", 0.5032, 0.5025, 0.9992], ["Ga", 0.6715, 0.839, 0.0026], ["Ga", 0.5031, 0.0045, 0.0018], ["Ga", 0.6735, 0.3384, 0.9981], ["Ga", 0.8356, 0.6699, 0.9995], ["Ga", 0.8414, 0.1753, 0.9996], ["N", 0.1652, 0.6703, 0.0148], ["N", 0.3347, 0.0009, 0.0141], ["N", 0.1731, 0.1689, 0.0135], ["N", 0.3381, 0.5044, 0.0139], ["N", 0.5022, 0.8372, 0.0149], ["N", 0.5067, 0.3372, 0.0136], ["N", 0.6679, 0.6695, 0.0138], ["N", 0.8371, 0.0076, 0.0147], ["N", 0.6719, 0.1719, 0.0132], ["N", 0.8355, 0.5026, 0.0139], ["N", 0.9992, 0.8369, 0.0142], ["N", 0.0079, 0.3396, 0.0136], ["Ga", 0.1657, 0.6669, 0.0569], ["Ga", 0.3331, 0.0002, 0.0566], ["Ga", 0.1679, 0.1671, 0.056], ["Ga", 0.3341, 0.4998, 0.0564], ["Ga", 0.5004, 0.834, 0.0572], ["Ga", 0.5013, 0.3338, 0.056], ["Ga", 0.6667, 0.6662, 0.0564], ["Ga", 0.8344, 0.0016, 0.0569], ["Ga", 0.6681, 0.1683, 0.0561], ["Ga", 0.8333, 0.5, 0.0562], ["Ga", 0.9995, 0.8335, 0.0564], ["Ga", 0.0016, 0.3343, 0.0561], ["N", 0.0, 0.5, 0.0704], ["N", 0.1667, 0.8333, 0.0704], ["N", 0.0, 0.0, 0.0704], ["N", 0.1667, 0.3333, 0.0704], ["N", 0.3333, 0.6667, 0.0704], ["N", 0.3333, 0.1667, 0.0704], ["N", 0.5, 0.5, 0.0704], ["N", 0.6667, 0.8333, 0.0704], ["N", 0.5, 0.0, 0.0704], ["N", 0.6667, 0.3333, 0.0704], ["N", 0.8333, 0.6667, 0.0704], ["N", 0.8333, 0.1667, 0.0704], ["Ga", 0.0, 0.5, 0.113], ["Ga", 0.1667, 0.8333, 0.113], ["Ga", 0.0, 0.0, 0.113], ["Ga", 0.1667, 0.3333, 0.113], ["Ga", 0.3333, 0.6667, 0.113], ["Ga", 0.3333, 0.1667, 0.113], ["Ga", 0.5, 0.5, 0.113], ["Ga", 0.6667, 0.8333, 0.113], ["Ga", 0.5, 0.0, 0.113], ["Ga", 0.6667, 0.3333, 0.113], ["Ga", 0.8333, 0.6667, 0.113], ["Ga", 0.8333, 0.1667, 0.113], ["N", 0.1667, 0.6667, 0.1269], ["N", 0.3333, 1.0, 0.1269], ["N", 0.1667, 0.1667, 0.1269], ["N", 0.3333, 0.5, 0.1269], ["N", 0.5, 0.8333, 0.1269], ["N", 0.5, 0.3333, 0.1269], ["N", 0.6667, 0.6667, 0.1269], ["N", 0.8333, 1.0, 0.1269], ["N", 0.6667, 0.1667, 0.1269], ["N", 0.8333, 0.5, 0.1269], ["N", 0.0, 0.8333, 0.1269], ["N", 1.0, 0.3333, 0.1269], ["Ga", 0.1667, 0.6667, 0.1695], ["Ga", 0.3333, 1.0, 0.1695], ["Ga", 0.1667, 0.1667, 0.1695], ["Ga", 0.3333, 0.5, 0.1695], ["Ga", 0.5, 0.8333, 0.1695], ["Ga", 0.5, 0.3333, 0.1695], ["Ga", 0.6667, 0.6667, 0.1695], ["Ga", 0.8333, 1.0, 0.1695], ["Ga", 0.6667, 0.1667, 0.1695], ["Ga", 0.8333, 0.5, 0.1695], ["Ga", 0.0, 0.8333, 0.1695], ["Ga", 1.0, 0.3333, 0.1695], ["N", 0.0, 0.5, 0.1835], ["N", 0.1667, 0.8333, 0.1835], ["N", 0.0, 0.0, 0.1835], ["N", 0.1667, 0.3333, 0.1835], ["N", 0.3333, 0.6667, 0.1835], ["N", 0.3333, 0.1667, 0.1835], ["N", 0.5, 0.5, 0.1835], ["N", 0.6667, 0.8333, 0.1835], ["N", 0.5, 0.0, 0.1835], ["N", 0.6667, 0.3333, 0.1835], ["N", 0.8333, 0.6667, 0.1835], ["N", 0.8333, 0.1667, 0.1835], ["Ga", 0.0, 0.5, 0.226], ["Ga", 0.1667, 0.8333, 0.226], ["Ga", 0.0, 0.0, 0.226], ["Ga", 0.1667, 0.3333, 0.226], ["Ga", 0.3333, 0.6667, 0.226], ["Ga", 0.3333, 0.1667, 0.226], ["Ga", 0.5, 0.5, 0.226], ["Ga", 0.6667, 0.8333, 0.226], ["Ga", 0.5, 0.0, 0.226], ["Ga", 0.6667, 0.3333, 0.226], ["Ga", 0.8333, 0.6667, 0.226], ["Ga", 0.8333, 0.1667, 0.226], ["N", 0.1667, 0.6667, 0.24], ["N", 0.3333, 1.0, 0.24], ["N", 0.1667, 0.1667, 0.24], ["N", 0.3333, 0.5, 0.24], ["N", 0.5, 0.8333, 0.24], ["N", 0.5, 0.3333, 0.24], ["N", 0.6667, 0.6667, 0.24], ["N", 0.8333, 1.0, 0.24], ["N", 0.6667, 0.1667, 0.24], ["N", 0.8333, 0.5, 0.24], ["N", 0.0, 0.8333, 0.24], ["N", 1.0, 0.3333, 0.24], ["H", 0.3333, 1.0, 0.2622], ["H", 0.1667, 0.1667, 0.2622], ["H", 0.3333, 0.5, 0.2622], ["H", 0.5, 0.8333, 0.2622], ["H", 0.6667, 0.6667, 0.2622], ["H", 0.6667, 0.1667, 0.2622], ["H", 0.8333, 0.5, 0.2622], ["H", 0.0, 0.8333, 0.2622], ["H", 1.0, 0.3333, 0.2622], ["O", 0.877, 0.2288, 0.824], ["Hf", 0.5026, 0.8442, 0.9412], ["Sm", 0.0003, 0.8359, 0.6748], ["O", 0.8792, 0.7139, 0.7624], ["Hf", 0.1504, 0.1565, 0.8788], ["O", 0.6758, 0.9688, 0.784], ["O", 0.3199, 0.9692, 0.6943], ["O", 0.8153, 0.4803, 0.8144], ["O", 0.1722, 0.5552, 0.702], ["O", 0.694, 0.9512, 0.7284], ["O", 0.8193, 0.979, 0.8529], ["O", 0.8514, 0.6821, 0.8635], ["O", 0.5218, 0.3245, 0.9142], ["Hf", 0.7899, 0.1462, 0.8665], ["Hf", 0.0548, 0.9104, 0.9295], ["O", 0.0247, 0.9446, 0.8802], ["Hf", 0.9235, 0.6063, 0.732], ["O", 0.8215, 0.655, 0.9601], ["Hf", 0.0904, 0.2597, 0.8125], ["Sm", 0.6741, 0.5705, 0.7985], ["O", 0.0922, 0.0232, 0.7063], ["Hf", 0.8343, 0.025, 0.935], ["O", 0.6246, 0.6087, 0.9006], ["O", 0.3204, 0.3745, 0.8937], ["O", 0.6303, 0.1554, 0.7019], ["O", 0.5946, 0.4787, 0.8442], ["O", 0.0065, 0.5137, 0.9596], ["Hf", 0.4599, 0.1014, 0.8551], ["O", 0.1034, 0.7765, 0.9081], ["O", 0.1201, 0.8459, 0.8115], ["Hf", 0.6739, 0.8727, 0.8203], ["Hf", 0.907, 0.3883, 0.7951], ["Hf", 0.115, 0.4206, 0.7343], ["O", 0.6983, 0.3417, 0.9569], ["O", 0.6605, 0.2572, 0.8596], ["O", 0.9332, 0.1346, 0.8999], ["O", 0.4966, 0.9988, 0.6504], ["O", 0.6087, 0.6835, 0.7537], ["O", 0.5233, 0.6708, 0.8082], ["Hf", 0.4542, 0.8263, 0.8736], ["Hf", 0.3136, 0.9427, 0.7903], ["Hf", 0.82, 0.3194, 0.6788], ["O", 0.7529, 0.2436, 0.7669], ["O", 0.1756, 0.971, 0.7635], ["O", 0.8517, 0.8515, 0.9203], ["Hf", 0.6045, 0.2483, 0.7405], ["Sm", 0.0993, 0.811, 0.8593], ["Hf", 0.4729, 0.1447, 0.6717], ["O", 0.59, 0.7467, 0.8608], ["O", 0.5968, 0.9927, 0.8482], ["O", 0.659, 0.3049, 0.6531], ["O", 0.0058, 0.5113, 0.7585], ["O", 0.229, 0.3454, 0.7149], ["O", 0.1018, 0.4954, 0.9111], ["O", 0.8051, 0.799, 0.8109], ["O", 0.2983, 0.1313, 0.862], ["Sm", 0.4433, 0.4544, 0.7384], ["Sm", 0.6356, 0.9523, 0.6806], ["O", 0.3482, 0.7413, 0.9104], ["O", 0.9831, 0.0038, 0.9608], ["Hf", 0.3413, 0.3131, 0.936], ["O", 0.8091, 0.6698, 0.707], ["O", 0.9057, 0.3505, 0.8779], ["O", 0.4566, 0.0214, 0.8982], ["O", 0.3841, 0.177, 0.9599], ["Sm", 0.3189, 0.4933, 0.6735], ["O", 0.1091, 0.2931, 0.8563], ["Hf", 0.665, 0.6639, 0.6699], ["Sm", 0.4889, 0.8026, 0.7498], ["Hf", 0.2643, 0.051, 0.725], ["Hf", 0.9966, 0.9024, 0.7898], ["O", 0.1876, 0.1152, 0.9199], ["O", 0.9565, 0.4596, 0.653], ["O", 0.6245, 0.7984, 0.648], ["O", 0.5145, 0.581, 0.7012], ["O", 0.5105, 0.4818, 0.9588], ["O", 0.7927, 0.8699, 0.6901], ["Hf", 0.8036, 0.4737, 0.8611], ["Sm", 0.0285, 0.1535, 0.6804], ["O", 0.3296, 0.604, 0.8556], ["O", 0.8242, 0.1522, 0.6567], ["O", 0.8249, 0.6703, 0.6483], ["O", 0.3277, 0.698, 0.9633], ["O", 0.6386, 0.9062, 0.9072], ["O", 0.5019, 0.507, 0.6481], ["Hf", 0.4815, 0.5277, 0.8686], ["O", 0.1463, 0.833, 0.9604], ["O", 0.2928, 0.3902, 0.8056], ["O", 0.4342, 0.2413, 0.7154], ["O", 0.3525, 0.7833, 0.7883], ["O", 0.9323, 0.2476, 0.7148], ["O", 0.0863, 0.741, 0.7094], ["O", 0.9135, 0.9801, 0.7579], ["O", 0.3076, 0.5487, 0.7582], ["Hf", 0.8228, 0.1062, 0.755], ["O", 0.2133, 0.338, 0.9606], ["O", 0.7909, 0.4136, 0.7157], ["O", 0.0073, 0.0021, 0.6485], ["O", 0.1564, 0.3181, 0.6507], ["O", 0.6687, 0.8651, 0.9626], ["O", 0.343, 0.1741, 0.6495], ["Hf", 0.3157, 0.5825, 0.8028], ["O", 0.3102, 0.6635, 0.6508], ["Hf", 0.7836, 0.8095, 0.7327], ["Hf", 0.1636, 0.6744, 0.9356], ["Hf", 0.5391, 0.1659, 0.93], ["O", 0.4324, 0.808, 0.7046], ["O", 0.0142, 0.2741, 0.7718], ["Hf", 0.6836, 0.5184, 0.9333], ["O", 0.4385, 0.1007, 0.8127], ["O", 0.4379, 0.051, 0.7529], ["O", 0.5929, 0.4051, 0.7621], ["O", 0.1063, 0.4747, 0.8159], ["O", 0.8697, 0.196, 0.9593], ["O", 0.1541, 0.8046, 0.6504], ["O", 0.5081, 0.0073, 0.9604], ["Hf", 0.116, 0.4796, 0.8671], ["Hf", 0.7936, 0.8123, 0.8789], ["O", 0.7205, 0.1789, 0.9138], ["Hf", 0.8898, 0.3614, 0.9263], ["Hf", 0.2516, 0.7532, 0.6829], ["O", 0.0631, 0.0726, 0.814], ["O", 0.8168, 0.4837, 0.9078], ["O", 0.0238, 0.588, 0.8573], ["O", 0.3249, 0.8717, 0.8523]]}, "structure_after_r2scan": {"lattice_angstrom": [[9.567, 5.524, 0.0], [-9.567, 5.524, 0.0], [0.0, 0.0, 45.961]], "sites_fractional": [["Ga", 0.9938, 0.4933, 0.6128], ["Ga", 0.164, 0.8262, 0.6104], ["Ga", 0.9978, 0.9979, 0.6087], ["Ga", 0.1636, 0.3288, 0.61], ["Ga", 0.3268, 0.6647, 0.61], ["Ga", 0.3284, 0.1632, 0.6097], ["Ga", 0.4978, 0.4953, 0.6084], ["Ga", 0.6589, 0.8241, 0.6086], ["Ga", 0.4967, 0.9967, 0.6089], ["Ga", 0.6642, 0.3299, 0.6113], ["Ga", 0.8315, 0.6627, 0.6076], ["Ga", 0.8304, 0.1618, 0.6132], ["N", 0.158, 0.6578, 0.5963], ["N", 0.3287, 0.995, 0.5963], ["N", 0.1647, 0.1648, 0.5954], ["N", 0.3304, 0.4985, 0.5966], ["N", 0.4942, 0.8294, 0.5958], ["N", 0.4991, 0.3285, 0.5962], ["N", 0.6644, 0.6622, 0.5947], ["N", 0.8268, 0.9958, 0.5971], ["N", 0.6671, 0.1647, 0.5972], ["N", 0.8297, 0.4938, 0.5967], ["N", 0.9998, 0.8309, 0.5959], ["N", 0.9949, 0.3274, 0.5976], ["Ga", 0.1649, 0.665, 0.5542], ["Ga", 0.3324, 0.9992, 0.554], ["Ga", 0.167, 0.167, 0.5536], ["Ga", 0.3326, 0.4999, 0.5541], ["Ga", 0.4989, 0.8328, 0.5537], ["Ga", 0.5006, 0.3326, 0.554], ["Ga", 0.6665, 0.6663, 0.553], ["Ga", 0.8325, 0.0005, 0.5544], ["Ga", 0.6677, 0.1669, 0.5545], ["Ga", 0.8331, 0.4985, 0.5542], ["Ga", 0.0007, 0.8334, 0.5537], ["Ga", 0.9989, 0.3326, 0.5549], ["N", 0.0, 0.5, 0.54], ["N", 0.1667, 0.8333, 0.54], ["N", 0.0, 0.0, 0.54], ["N", 0.1667, 0.3333, 0.54], ["N", 0.3333, 0.6667, 0.54], ["N", 0.3333, 0.1667, 0.54], ["N", 0.5, 0.5, 0.54], ["N", 0.6667, 0.8333, 0.54], ["N", 0.5, 0.0, 0.54], ["N", 0.6667, 0.3333, 0.54], ["N", 0.8333, 0.6667, 0.54], ["N", 0.8333, 0.1667, 0.54], ["Ga", 0.0, 0.5, 0.4974], ["Ga", 0.1667, 0.8333, 0.4974], ["Ga", 0.0, 0.0, 0.4974], ["Ga", 0.1667, 0.3333, 0.4974], ["Ga", 0.3333, 0.6667, 0.4974], ["Ga", 0.3333, 0.1667, 0.4974], ["Ga", 0.5, 0.5, 0.4974], ["Ga", 0.6667, 0.8333, 0.4974], ["Ga", 0.5, 0.0, 0.4974], ["Ga", 0.6667, 0.3333, 0.4974], ["Ga", 0.8333, 0.6667, 0.4974], ["Ga", 0.8333, 0.1667, 0.4974], ["N", 0.1667, 0.6667, 0.4835], ["N", 0.3333, 1.0, 0.4835], ["N", 0.1667, 0.1667, 0.4835], ["N", 0.3333, 0.5, 0.4835], ["N", 0.5, 0.8333, 0.4835], ["N", 0.5, 0.3333, 0.4835], ["N", 0.6667, 0.6667, 0.4835], ["N", 0.8333, 1.0, 0.4835], ["N", 0.6667, 0.1667, 0.4835], ["N", 0.8333, 0.5, 0.4835], ["N", 0.0, 0.8333, 0.4835], ["N", 1.0, 0.3333, 0.4835], ["Ga", 0.1667, 0.6667, 0.4409], ["Ga", 0.3333, 1.0, 0.4409], ["Ga", 0.1667, 0.1667, 0.4409], ["Ga", 0.3333, 0.5, 0.4409], ["Ga", 0.5, 0.8333, 0.4409], ["Ga", 0.5, 0.3333, 0.4409], ["Ga", 0.6667, 0.6667, 0.4409], ["Ga", 0.8333, 1.0, 0.4409], ["Ga", 0.6667, 0.1667, 0.4409], ["Ga", 0.8333, 0.5, 0.4409], ["Ga", 0.0, 0.8333, 0.4409], ["Ga", 1.0, 0.3333, 0.4409], ["N", 0.0, 0.5, 0.427], ["N", 0.1667, 0.8333, 0.427], ["N", 0.0, 0.0, 0.427], ["N", 0.1667, 0.3333, 0.427], ["N", 0.3333, 0.6667, 0.427], ["N", 0.3333, 0.1667, 0.427], ["N", 0.5, 0.5, 0.427], ["N", 0.6667, 0.8333, 0.427], ["N", 0.5, 0.0, 0.427], ["N", 0.6667, 0.3333, 0.427], ["N", 0.8333, 0.6667, 0.427], ["N", 0.8333, 0.1667, 0.427], ["Ga", 0.0, 0.5, 0.3844], ["Ga", 0.1667, 0.8333, 0.3844], ["Ga", 0.0, 0.0, 0.3844], ["Ga", 0.1667, 0.3333, 0.3844], ["Ga", 0.3333, 0.6667, 0.3844], ["Ga", 0.3333, 0.1667, 0.3844], ["Ga", 0.5, 0.5, 0.3844], ["Ga", 0.6667, 0.8333, 0.3844], ["Ga", 0.5, 0.0, 0.3844], ["Ga", 0.6667, 0.3333, 0.3844], ["Ga", 0.8333, 0.6667, 0.3844], ["Ga", 0.8333, 0.1667, 0.3844], ["N", 0.1667, 0.6667, 0.3705], ["N", 0.3333, 1.0, 0.3705], ["N", 0.1667, 0.1667, 0.3705], ["N", 0.3333, 0.5, 0.3705], ["N", 0.5, 0.8333, 0.3705], ["N", 0.5, 0.3333, 0.3705], ["N", 0.6667, 0.6667, 0.3705], ["N", 0.8333, 1.0, 0.3705], ["N", 0.6667, 0.1667, 0.3705], ["N", 0.8333, 0.5, 0.3705], ["N", 0.0, 0.8333, 0.3705], ["N", 1.0, 0.3333, 0.3705], ["H", 0.3333, 1.0, 0.3483], ["H", 0.1667, 0.1667, 0.3483], ["H", 0.3333, 0.5, 0.3483], ["H", 0.5, 0.8333, 0.3483], ["H", 0.6667, 0.6667, 0.3483], ["H", 0.6667, 0.1667, 0.3483], ["H", 0.8333, 0.5, 0.3483], ["H", 0.0, 0.8333, 0.3483], ["H", 1.0, 0.3333, 0.3483], ["Ga", 0.0023, 0.5037, 0.0004], ["Ga", 0.1672, 0.8373, 0.0007], ["Ga", 0.0026, 0.0051, 0.0017], ["Ga", 0.1728, 0.3373, 0.9992], ["Ga", 0.3357, 0.6735, 0.0015], ["Ga", 0.3416, 0.1693, 0.0005], ["Ga", 0.5031, 0.5025, 0.9993], ["Ga", 0.6688, 0.8409, 0.0008], ["Ga", 0.5033, 0.0046, 0.003], ["Ga", 0.6732, 0.3383, 0.9996], ["Ga", 0.8374, 0.6711, 0.9992], ["Ga", 0.8424, 0.1761, 0.0004], ["N", 0.1673, 0.6702, 0.0144], ["N", 0.3347, 0.0013, 0.0148], ["N", 0.1733, 0.1698, 0.0138], ["N", 0.339, 0.5068, 0.0134], ["N", 0.5028, 0.8377, 0.0153], ["N", 0.5069, 0.3382, 0.0142], ["N", 0.6691, 0.6723, 0.0127], ["N", 0.8358, 0.0062, 0.0145], ["N", 0.6732, 0.1727, 0.014], ["N", 0.8364, 0.5041, 0.014], ["N", 0.0008, 0.8368, 0.0144], ["N", 0.0086, 0.3405, 0.0141], ["Ga", 0.1664, 0.667, 0.0567], ["Ga", 0.3328, 0.0001, 0.0569], ["Ga", 0.1679, 0.1673, 0.0563], ["Ga", 0.3342, 0.5006, 0.0561], ["Ga", 0.5004, 0.8336, 0.0572], ["Ga", 0.5012, 0.3341, 0.0563], ["Ga", 0.6669, 0.6671, 0.0558], ["Ga", 0.8335, 0.0009, 0.0567], ["Ga", 0.6681, 0.1683, 0.0566], ["Ga", 0.8336, 0.5005, 0.0563], ["Ga", 0.9996, 0.8332, 0.0566], ["Ga", 0.0016, 0.3345, 0.0564], ["N", 0.0, 0.5, 0.0704], ["N", 0.1667, 0.8333, 0.0704], ["N", 0.0, 0.0, 0.0704], ["N", 0.1667, 0.3333, 0.0704], ["N", 0.3333, 0.6667, 0.0704], ["N", 0.3333, 0.1667, 0.0704], ["N", 0.5, 0.5, 0.0704], ["N", 0.6667, 0.8333, 0.0704], ["N", 0.5, 0.0, 0.0704], ["N", 0.6667, 0.3333, 0.0704], ["N", 0.8333, 0.6667, 0.0704], ["N", 0.8333, 0.1667, 0.0704], ["Ga", 0.0, 0.5, 0.113], ["Ga", 0.1667, 0.8333, 0.113], ["Ga", 0.0, 0.0, 0.113], ["Ga", 0.1667, 0.3333, 0.113], ["Ga", 0.3333, 0.6667, 0.113], ["Ga", 0.3333, 0.1667, 0.113], ["Ga", 0.5, 0.5, 0.113], ["Ga", 0.6667, 0.8333, 0.113], ["Ga", 0.5, 0.0, 0.113], ["Ga", 0.6667, 0.3333, 0.113], ["Ga", 0.8333, 0.6667, 0.113], ["Ga", 0.8333, 0.1667, 0.113], ["N", 0.1667, 0.6667, 0.1269], ["N", 0.3333, 1.0, 0.1269], ["N", 0.1667, 0.1667, 0.1269], ["N", 0.3333, 0.5, 0.1269], ["N", 0.5, 0.8333, 0.1269], ["N", 0.5, 0.3333, 0.1269], ["N", 0.6667, 0.6667, 0.1269], ["N", 0.8333, 1.0, 0.1269], ["N", 0.6667, 0.1667, 0.1269], ["N", 0.8333, 0.5, 0.1269], ["N", 0.0, 0.8333, 0.1269], ["N", 1.0, 0.3333, 0.1269], ["Ga", 0.1667, 0.6667, 0.1695], ["Ga", 0.3333, 1.0, 0.1695], ["Ga", 0.1667, 0.1667, 0.1695], ["Ga", 0.3333, 0.5, 0.1695], ["Ga", 0.5, 0.8333, 0.1695], ["Ga", 0.5, 0.3333, 0.1695], ["Ga", 0.6667, 0.6667, 0.1695], ["Ga", 0.8333, 1.0, 0.1695], ["Ga", 0.6667, 0.1667, 0.1695], ["Ga", 0.8333, 0.5, 0.1695], ["Ga", 0.0, 0.8333, 0.1695], ["Ga", 1.0, 0.3333, 0.1695], ["N", 0.0, 0.5, 0.1835], ["N", 0.1667, 0.8333, 0.1835], ["N", 0.0, 0.0, 0.1835], ["N", 0.1667, 0.3333, 0.1835], ["N", 0.3333, 0.6667, 0.1835], ["N", 0.3333, 0.1667, 0.1835], ["N", 0.5, 0.5, 0.1835], ["N", 0.6667, 0.8333, 0.1835], ["N", 0.5, 0.0, 0.1835], ["N", 0.6667, 0.3333, 0.1835], ["N", 0.8333, 0.6667, 0.1835], ["N", 0.8333, 0.1667, 0.1835], ["Ga", 0.0, 0.5, 0.226], ["Ga", 0.1667, 0.8333, 0.226], ["Ga", 0.0, 0.0, 0.226], ["Ga", 0.1667, 0.3333, 0.226], ["Ga", 0.3333, 0.6667, 0.226], ["Ga", 0.3333, 0.1667, 0.226], ["Ga", 0.5, 0.5, 0.226], ["Ga", 0.6667, 0.8333, 0.226], ["Ga", 0.5, 0.0, 0.226], ["Ga", 0.6667, 0.3333, 0.226], ["Ga", 0.8333, 0.6667, 0.226], ["Ga", 0.8333, 0.1667, 0.226], ["N", 0.1667, 0.6667, 0.24], ["N", 0.3333, 1.0, 0.24], ["N", 0.1667, 0.1667, 0.24], ["N", 0.3333, 0.5, 0.24], ["N", 0.5, 0.8333, 0.24], ["N", 0.5, 0.3333, 0.24], ["N", 0.6667, 0.6667, 0.24], ["N", 0.8333, 1.0, 0.24], ["N", 0.6667, 0.1667, 0.24], ["N", 0.8333, 0.5, 0.24], ["N", 0.0, 0.8333, 0.24], ["N", 1.0, 0.3333, 0.24], ["H", 0.3333, 1.0, 0.2622], ["H", 0.1667, 0.1667, 0.2622], ["H", 0.3333, 0.5, 0.2622], ["H", 0.5, 0.8333, 0.2622], ["H", 0.6667, 0.6667, 0.2622], ["H", 0.6667, 0.1667, 0.2622], ["H", 0.8333, 0.5, 0.2622], ["H", 0.0, 0.8333, 0.2622], ["H", 1.0, 0.3333, 0.2622], ["O", 0.8714, 0.2113, 0.8248], ["Hf", 0.4979, 0.8698, 0.9363], ["Sm", 0.0013, 0.8381, 0.6751], ["O", 0.8805, 0.7025, 0.7622], ["Hf", 0.139, 0.1397, 0.881], ["O", 0.679, 0.9625, 0.784], ["O", 0.3356, 0.9579, 0.6926], ["O", 0.7987, 0.4525, 0.8163], ["O", 0.1326, 0.5481, 0.7044], ["O", 0.6894, 0.9353, 0.7288], ["O", 0.8128, 0.9655, 0.8544], ["O", 0.8341, 0.6642, 0.8637], ["O", 0.5168, 0.3226, 0.9145], ["Hf", 0.7711, 0.1196, 0.871], ["Hf", 0.0422, 0.8934, 0.9312], ["O", 0.0114, 0.9288, 0.8824], ["Hf", 0.9361, 0.6041, 0.7324], ["O", 0.8319, 0.6593, 0.9595], ["Hf", 0.0851, 0.2458, 0.8132], ["Sm", 0.6676, 0.5553, 0.7997], ["O", 0.1112, 0.0316, 0.7057], ["Hf", 0.8339, 0.0209, 0.9372], ["O", 0.6192, 0.5994, 0.9024], ["O", 0.3078, 0.3569, 0.895], ["O", 0.6331, 0.1522, 0.7011], ["O", 0.5825, 0.4515, 0.847], ["O", 0.0076, 0.5088, 0.9598], ["Hf", 0.4472, 0.0774, 0.8582], ["O", 0.0883, 0.7584, 0.9095], ["O", 0.1126, 0.8303, 0.8106], ["Hf", 0.6736, 0.8676, 0.8202], ["Hf", 0.8932, 0.3651, 0.7967], ["Hf", 0.103, 0.4137, 0.7358], ["O", 0.695, 0.3411, 0.9583], ["O", 0.6482, 0.2317, 0.8634], ["O", 0.93, 0.1231, 0.9011], ["O", 0.5024, 0.0033, 0.6491], ["O", 0.6051, 0.6635, 0.7558], ["O", 0.5112, 0.6787, 0.8067], ["Hf", 0.4448, 0.792, 0.8712], ["Hf", 0.3096, 0.9366, 0.7913], ["Hf", 0.8198, 0.3195, 0.6782], ["O", 0.7485, 0.2267, 0.7667], ["O", 0.181, 0.9789, 0.7654], ["O", 0.8398, 0.8428, 0.922], ["Hf", 0.6057, 0.2356, 0.7401], ["Sm", 0.0874, 0.7967, 0.8595], ["Hf", 0.4734, 0.143, 0.6717], ["O", 0.5846, 0.7196, 0.8592], ["O", 0.5845, 0.9704, 0.8482], ["O", 0.6586, 0.3057, 0.6529], ["O", 0.9966, 0.4987, 0.761], ["O", 0.2209, 0.3489, 0.714], ["O", 0.0964, 0.4878, 0.9108], ["O", 0.802, 0.7921, 0.81], ["O", 0.2832, 0.104, 0.8647], ["Sm", 0.4297, 0.4312, 0.7404], ["Sm", 0.6334, 0.9437, 0.6805], ["O", 0.3436, 0.7286, 0.9088], ["O", 0.9775, 0.9962, 0.962], ["Hf", 0.3332, 0.3049, 0.9371], ["O", 0.8197, 0.6618, 0.7069], ["O", 0.896, 0.3276, 0.8794], ["O", 0.4527, 0.0083, 0.9045], ["O", 0.3823, 0.1771, 0.961], ["Sm", 0.3295, 0.5048, 0.6749], ["O", 0.1079, 0.2783, 0.8566], ["Hf", 0.6691, 0.6524, 0.6703], ["Sm", 0.4806, 0.7911, 0.7517], ["Hf", 0.2609, 0.0182, 0.725], ["Hf", 0.9945, 0.8934, 0.7893], ["O", 0.1791, 0.1014, 0.922], ["O", 0.9559, 0.4591, 0.6523], ["O", 0.624, 0.7844, 0.6478], ["O", 0.5274, 0.5669, 0.703], ["O", 0.5091, 0.4769, 0.9593], ["O", 0.7907, 0.8545, 0.6907], ["Hf", 0.7883, 0.4532, 0.8627], ["Sm", 0.0376, 0.1617, 0.6812], ["O", 0.319, 0.5819, 0.8556], ["O", 0.8262, 0.1552, 0.6557], ["O", 0.8249, 0.662, 0.6475], ["O", 0.3384, 0.716, 0.9621], ["O", 0.6365, 0.8999, 0.903], ["O", 0.5042, 0.5007, 0.6481], ["Hf", 0.4757, 0.5056, 0.8715], ["O", 0.1476, 0.829, 0.9607], ["O", 0.2874, 0.3812, 0.8039], ["O", 0.4262, 0.2156, 0.7158], ["O", 0.3301, 0.7673, 0.7894], ["O", 0.9249, 0.2363, 0.7162], ["O", 0.1068, 0.7708, 0.715], ["O", 0.9115, 0.9653, 0.7564], ["O", 0.2942, 0.5398, 0.7585], ["Hf", 0.8243, 0.0941, 0.7539], ["O", 0.2071, 0.3365, 0.9608], ["O", 0.7941, 0.4092, 0.7162], ["O", 0.0016, 0.0027, 0.6478], ["O", 0.166, 0.3268, 0.6499], ["O", 0.6566, 0.8784, 0.961], ["O", 0.3409, 0.1661, 0.6491], ["Hf", 0.3027, 0.5711, 0.8033], ["O", 0.3039, 0.6644, 0.65], ["Hf", 0.7749, 0.7881, 0.7335], ["Hf", 0.1634, 0.6674, 0.9357], ["Hf", 0.5384, 0.1715, 0.933], ["O", 0.4204, 0.7691, 0.7031], ["O", 0.0103, 0.2609, 0.7723], ["Hf", 0.6829, 0.5144, 0.9347], ["O", 0.4301, 0.0882, 0.816], ["O", 0.4379, 0.027, 0.7534], ["O", 0.5889, 0.3838, 0.7625], ["O", 0.0958, 0.4582, 0.8171], ["O", 0.8754, 0.1977, 0.9604], ["O", 0.1519, 0.7977, 0.6503], ["O", 0.5057, 0.017, 0.9626], ["Hf", 0.1011, 0.4581, 0.8671], ["Hf", 0.7826, 0.7997, 0.8805], ["O", 0.7183, 0.1637, 0.9172], ["Hf", 0.8908, 0.3534, 0.9274], ["Hf", 0.2445, 0.7448, 0.6833], ["O", 0.0582, 0.0594, 0.8144], ["O", 0.8078, 0.4672, 0.9089], ["O", 0.0066, 0.5654, 0.8577], ["O", 0.3194, 0.8551, 0.8545]]}, "definitions": "The barrier for holes is the channel's valence edge less the insulator's, and that for electrons is the insulator's conduction edge less the channel's. By our own rule, the glass's valence edge passes over one filled level for every 20 anions, which in oxides usually puts it 0.2 to 0.7 eV under the highest, and with nitrogen can put it further. Its conduction edge passes over up to as many empty levels that are spread over fewer than ten atoms.", "run_times": ["r²SCAN and HSE06 on the channel's crystal in our DFT code (4 atoms): 11 s on 16 vCPUs (Intel Xeon).", "melt, quench and vibrations of the glass with PET-MAD, 6 runs (87 atoms): 969 to 1,688 s each on 4 vCPUs (AMD EPYC, Intel Xeon).", "r²SCAN relaxation of the glass in our DFT code, 6 runs (87 atoms): 124 to 703 s each on 16 vCPUs (AMD EPYC, Intel Xeon).", "levels of the glass in our DFT code, once with HSE06 and twice with dielectric-dependent PBE0, 6 runs (87 atoms): 295 to 538 s each on 16 vCPUs (AMD EPYC, Intel Xeon).", "melt and quench of the insulator on the channel with PET-MAD, 10 runs (293 atoms): 997 to 1,511 s each on 16 vCPUs (AMD EPYC, Intel Xeon).", "r²SCAN relaxation of the stack in our DFT code, 10 runs (383 atoms): 609 to 1,025 s each on 16 vCPUs (AMD EPYC, Intel Xeon)."]}